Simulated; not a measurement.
{"formula": "Lu5In3", "space_group": "P6_3/mcm", "property": "relaxed structure and ground state", "method": {"name": "vdW-DF2", "program": "VASP 6.6.1", "in_general": "The crystal is relaxed with density functional theory in VASP, a plane-wave PAW code, using vdW-DF2, a nonlocal van der Waals functional, with spin. DFT starts from a learned potential's guess (PET-MAD or PET-OMat) where that lies near the starting structure, and from the starting structure too where the guess goes far. A few collinear magnetic orders are tried wherever a moment survives, and the relaxation keeps the starting symmetry unless such an order lowers it. All this is at 0 K, for perfectly ordered crystals, without zero-point energy, spin–orbit coupling or a Hubbard U. VASP gives the energies, forces and stresses, and our own optimiser moves the atoms and the cell, with the stress corrected for the finite cutoff."}, "structure": {"cell": {"a": 9.027, "c": 6.515}, "sites": [["Lu", "4d", "1/3", "2/3", 0], ["Lu", "6g", 0.2306, 0, 0.25], ["In", "6g", 0.5982, 0, 0.25]], "relaxed_in": "vdW-DF2", "starting_structure": "a calculated one from the Materials Project", "before_relaxation": {"space_group": "P6_3/mcm", "cell": {"a": 8.863, "c": 6.501}, "sites": [["Lu", "4d", "1/3", "2/3", 0], ["Lu", "6g", 0.2491, 0, 0.25], ["In", "6g", 0.6073, 0, 0.25]]}}, "values": {"volume_Å3_per_atom": 28.74, "density_g_per_cm3": 8.81, "formation_energy_eV_per_atom": -0.21, "band_gap_eV": 0.0, "magnetic_order": "none"}, "notes_on_the_results": {"notes": ["Relaxed Lu₅In₃: space group P6_3/mcm, 16 atoms in the primitive cell, 28.74 Å³ per atom, 8.81 g/cm³", "Neighbours: Lu1 has 6 In at 3.20 Å and 8 Lu (2 at 3.26 and 6 at 3.92 Å). Lu2 has 5 In (2 at 3.15, 1 at 3.32 and 2 at 3.61 Å) and 10 Lu (2 at 3.60, 4 at 3.87 and 4 at 3.92 Å). In has 9 Lu at 3.15 to 3.61 Å and 2 In at 3.71 Å.", "Formation energy: −0.210 eV per atom, from hcp Lu (space group P6_3/mmc) and tetragonal In (space group I4/mmm).", "Magnetism: no moments. No lower state came from starting with parallel or opposed spins.", "Band gap (vdW-DF2): none, so it is a metal. The density of states at the Fermi level, averaged over about 0.1 eV, is 1.19 per eV per atom."]}, "run_times": {"this_calculation": ["VASP, vdW-DF2 single point, 10 runs (16 atoms): from 97 s (80 k-points, light settings) to 6.5 min (80 k-points, spin-polarised, light settings) on 32 vCPUs, summing to 45 min.", "The learned potential PET-OMat, finite-difference Hessian to precondition DFT's relaxation (16 atoms): 8 s on 4 vCPUs (AMD EPYC).", "VASP, vdW-DF2 relaxation (16 atoms, 80 k-points, 6 steps): 14 min on 32 vCPUs (AMD EPYC).", "VASP, vdW-DF2 single point with band energies (16 atoms, 150 k-points, bands at 35 k-points): 15 min on 32 vCPUs (AMD EPYC).", "Together these used 39 vCPU-hours."]}}